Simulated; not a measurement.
{"formula": "Y3CuSiS7", "space_group": "P6_3", "property": "infrared spectrum", "method": {"name": "r²SCAN, from the harmonic vibrations at Γ and the Born charges", "program": "dft", "known_error": "In our tests of r²SCAN on 200 measured infrared and Raman lines of 41 crystals, half of the frequencies were within 1.6% and nine in ten within 7%, soft ones worst, but no intensity was compared with a measurement."}, "notes": ["By symmetry, the optical modes are 12E2, seen in Raman spectra alone; 11A + 11E1, seen in both Raman and infrared spectra; and 12B, seen in neither.", "Only a few kinds of bond are examined in naming a mode's motion, so it may also stretch others.", "The lines are at their harmonic, transverse frequencies. Stability away from Γ wasn't calculated. Intensities are areas, averaged over directions and for a mole of the formula as it's written. A relative one has the largest as 100, and is null where symmetry forbids the line. Brackets give the direction of the field that is absorbed. Only the main shares of the kinetic energy are given.", "The remaining notes are on the crystal's structure and ground state.", "r²SCAN puts Cu's and Ag's filled d levels too high, so such a compound's gap is typically 0.6 to 1.1 eV too narrow, and can close."], "values": {"infrared_active_lines": 22, "strongest_line_cm-1": 261, "its_intensity_km_per_mol": 1557, "total_intensity_km_per_mol": 5640, "highest_polar_longitudinal_frequency_cm-1": 573, "lines": [{"frequency_cm-1": 59, "symmetry": "A (∥ c)", "relative_intensity": 2, "raman_active": true, "kinetic_energy": "Y 61%, S 21%, Cu 17%"}, {"frequency_cm-1": 76, "symmetry": "A (∥ c)", "relative_intensity": 1, "raman_active": true, "kinetic_energy": "Cu 63%, Y 29%"}, {"frequency_cm-1": 98, "symmetry": "E1 (⊥ c)", "relative_intensity": 1, "raman_active": true, "kinetic_energy": "Y 86%"}, {"frequency_cm-1": 99, "symmetry": "E2", "relative_intensity": null, "raman_active": true, "kinetic_energy": "Y 75%"}, {"frequency_cm-1": 100, "symmetry": "B", "relative_intensity": null, "raman_active": false, "kinetic_energy": "Cu 99%"}, {"frequency_cm-1": 107, "symmetry": "E2", "relative_intensity": null, "raman_active": true, "kinetic_energy": "Y 62%, S 25%"}, {"frequency_cm-1": 109, "symmetry": "B", "relative_intensity": null, "raman_active": false, "kinetic_energy": "Y 71%, S 21%"}, {"frequency_cm-1": 113, "symmetry": "B", "relative_intensity": null, "raman_active": false, "kinetic_energy": "Y 90%"}, {"frequency_cm-1": 122, "symmetry": "E2", "relative_intensity": null, "raman_active": true, "kinetic_energy": "Cu 46%, Y 30%, S 24%"}, {"frequency_cm-1": 124, "symmetry": "E1 (⊥ c)", "relative_intensity": 4, "raman_active": true, "kinetic_energy": "Cu 43%, Y 36%, S 20%"}, {"frequency_cm-1": 136, "symmetry": "E2", "relative_intensity": null, "raman_active": true, "kinetic_energy": "Y 83%"}, {"frequency_cm-1": 138, "symmetry": "E1 (⊥ c)", "relative_intensity": 7, "raman_active": true, "kinetic_energy": "S 46%, Y 32%"}, {"frequency_cm-1": 152, "symmetry": "A (∥ c)", "relative_intensity": 0, "raman_active": true, "kinetic_energy": "S 72%"}, {"frequency_cm-1": 153, "symmetry": "E1 (⊥ c)", "relative_intensity": 31, "raman_active": true, "kinetic_energy": "Y 50%, S 40%"}, {"frequency_cm-1": 162, "symmetry": "E2", "relative_intensity": null, "raman_active": true, "kinetic_energy": "S 50%, Y 24%, Si 22%"}, {"frequency_cm-1": 163, "symmetry": "B", "relative_intensity": null, "raman_active": false, "kinetic_energy": "Y 84%"}, {"frequency_cm-1": 172, "symmetry": "A (∥ c)", "relative_intensity": 53, "raman_active": true, "kinetic_energy": "S 51%, Y 43%"}, {"frequency_cm-1": 181, "symmetry": "E1 (⊥ c)", "relative_intensity": 14, "raman_active": true, "kinetic_energy": "S 73%, Y 23%"}, {"frequency_cm-1": 186, "symmetry": "E2", "relative_intensity": null, "raman_active": true, "kinetic_energy": "S 90%"}, {"frequency_cm-1": 187, "symmetry": "B", "relative_intensity": null, "raman_active": false, "kinetic_energy": "S 60%, Y 32%"}, {"frequency_cm-1": 201, "symmetry": "A (∥ c)", "relative_intensity": 11, "raman_active": true, "kinetic_energy": "Y 77%, S 21%"}, {"frequency_cm-1": 202, "symmetry": "E1 (⊥ c)", "relative_intensity": 2, "raman_active": true, "kinetic_energy": "S 88%"}, {"frequency_cm-1": 213, "symmetry": "B", "relative_intensity": null, "raman_active": false, "kinetic_energy": "S 81%"}, {"frequency_cm-1": 223, "symmetry": "E2", "relative_intensity": null, "raman_active": true, "kinetic_energy": "S 97%"}, {"frequency_cm-1": 227, "symmetry": "A (∥ c)", "relative_intensity": 3, "raman_active": true, "kinetic_energy": "S 76%, Y 22%"}, {"frequency_cm-1": 233, "symmetry": "E2", "relative_intensity": null, "raman_active": true, "kinetic_energy": "S 89%"}, {"frequency_cm-1": 233, "symmetry": "E1 (⊥ c)", "relative_intensity": 17, "raman_active": true, "kinetic_energy": "S 90%"}, {"frequency_cm-1": 240, "symmetry": "A (∥ c)", "relative_intensity": 1, "raman_active": true, "kinetic_energy": "S 92%"}, {"frequency_cm-1": 251, "symmetry": "B", "relative_intensity": null, "raman_active": false, "kinetic_energy": "S 98%"}, {"frequency_cm-1": 261, "symmetry": "E1 (⊥ c)", "relative_intensity": 100, "raman_active": true, "kinetic_energy": "S 81%"}, {"frequency_cm-1": 263, "symmetry": "E2", "relative_intensity": null, "raman_active": true, "kinetic_energy": "S 92%"}, {"frequency_cm-1": 267, "symmetry": "B", "relative_intensity": null, "raman_active": false, "kinetic_energy": "S 94%"}, {"frequency_cm-1": 293, "symmetry": "A (∥ c)", "relative_intensity": 8, "raman_active": true, "kinetic_energy": "S 84%, Si 15%"}, {"frequency_cm-1": 296, "symmetry": "E2", "relative_intensity": null, "raman_active": true, "kinetic_energy": "S 88%"}, {"frequency_cm-1": 304, "symmetry": "E1 (⊥ c)", "relative_intensity": 3, "raman_active": true, "kinetic_energy": "S 95%"}, {"frequency_cm-1": 307, "symmetry": "B", "relative_intensity": null, "raman_active": false, "kinetic_energy": "S 88%"}, {"frequency_cm-1": 313, "symmetry": "B", "relative_intensity": null, "raman_active": false, "kinetic_energy": "S 97%", "motion": "stretches Cu–S"}, {"frequency_cm-1": 327, "symmetry": "A (∥ c)", "relative_intensity": 3, "raman_active": true, "kinetic_energy": "S 97%", "motion": "stretches Cu–S"}, {"frequency_cm-1": 335, "symmetry": "E2", "relative_intensity": null, "raman_active": true, "kinetic_energy": "S 78%, Cu 21%", "motion": "stretches Cu–S"}, {"frequency_cm-1": 338, "symmetry": "E1 (⊥ c)", "relative_intensity": 0, "raman_active": true, "kinetic_energy": "S 77%, Cu 22%", "motion": "stretches Cu–S"}, {"frequency_cm-1": 400, "symmetry": "B", "relative_intensity": null, "raman_active": false, "kinetic_energy": "S 99%"}, {"frequency_cm-1": 401, "symmetry": "A (∥ c)", "relative_intensity": 0, "raman_active": true, "kinetic_energy": "S 100%"}, {"frequency_cm-1": 503, "symmetry": "E1 (⊥ c)", "relative_intensity": 62, "raman_active": true, "kinetic_energy": "Si 61%, S 39%", "motion": "stretches Si–S"}, {"frequency_cm-1": 522, "symmetry": "E2", "relative_intensity": null, "raman_active": true, "kinetic_energy": "Si 60%, S 39%", "motion": "stretches Si–S"}, {"frequency_cm-1": 554, "symmetry": "A (∥ c)", "relative_intensity": 37, "raman_active": true, "kinetic_energy": "Si 61%, S 39%", "motion": "stretches Si–S"}, {"frequency_cm-1": 560, "symmetry": "B", "relative_intensity": null, "raman_active": false, "kinetic_energy": "Si 62%, S 37%", "motion": "stretches Si–S"}]}, "structure": {"cell": {"a": 9.887, "c": 5.704}, "sites": [["Y", "6c", 0.1291, 0.3574, 0], ["Cu", "2a", 0, 0, 0.4558], ["Si", "2b", "1/3", "2/3", 0.5892], ["S", "2b", "1/3", "2/3", 0.2209], ["S", "6c", 0.0941, 0.2565, 0.4713], ["S", "6c", 0.1072, 0.5835, 0.7375]], "relaxed_in": "r²SCAN", "starting_structure": "a calculated one from the Materials Project"}, "ground_state": {"method": "r²SCAN", "program": "dft", "energy_above_hull_meV_per_atom": 0, "magnetic_order": "none"}, "notes_on_the_results": {"notes": ["The Born charges, as means over directions and each element's atoms, are 3.97 for Y, 0.27 for Cu, 2.94 for Si and −2.16 for S. A line's dipole needn't follow from the mean Born charges, since their principal values run from 3.17 to 4.90 for Y and from −2.71 to −1.48 for S."]}, "run_times": {"this_property": ["r²SCAN DFPT Γ-point phonons, permittivity and Born charges with their ground state (24 atoms, 45 k-points, further k-points of its own for the field's response): 1.9 min on 16 vCPUs (AMD EPYC)."]}}